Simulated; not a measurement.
{"fragment": "CF2", "formula": "CF2", "covered_by": "C*, 4 in the cell, or 3.9 a nm²", "face": "Ru(0001)", "about": "Part of a network of reactions for the thermal atomic layer deposition of Ru on itself. The slab was cut from the crystal at rev-vdW-DF2's lattice (a = 2.711, c = 4.276 Å), and is 6.4 Å thick, with its lowest 50% of atoms held. In rev-vdW-DF2's tests of this slab with Cl, CO and an adatom, a finer k-mesh than the energies' moved an energy of adsorption by up to 0.01 eV (0.5%), a wider cell (where the site was the same) by 0.01 eV (0.6%), and more held layers by 0.07 eV (3.3%), where the percentages are of those energies' mean size.", "method": "Plane-wave PAW DFT in our DFT code. rev-vdW-DF2 made the structures and vibrations, from starts that learned potentials proposed, and r²SCAN+rVV10, optB88-vdW and RPBE are single points on those structures. optB88-vdW is close kin to rev-vdW-DF2, so their agreement shows little. RPBE has no dispersion, so it binds large fragments too weakly, to the slab and to each other. A star marks what is adsorbed. Energies are electronic, with no zero-point energy unless they say so. PET-MAD ran with D3 dispersion. The slab is Ru64, with its lowest 32 atoms held, in a cell of 1.02 nm² by 22.5 Å, with a dipole correction. Its k-mesh is 2×2 shifted for structures and 3×3 shifted for energies, which are extrapolated from a Gaussian smearing of 0.2 eV. Each energy had a search for lower electronic states. rev-vdW-DF2's also tested for a magnet, and the other methods have spin only where it found one. In a bond or a structure the slab's atoms are marked (s) and the layer's (l), and z is from the slab's highest atom under the layer alone. Atoms count as bonded within 1.22 times the sum of their covalent radii plus 0.1 Å, and hollows of different stacking aren't told apart. Wavenumbers are with the slab held still, so by the reduced mass the stretch of a bond to one of its atoms is too low, by up to about half where that atom is much the lighter. The layer is held still too, so the stretch of a heavy atom's bond to one of its light atoms can be several times too low. The layer's copies are spectators, and whatever the equation names is added to them. Every structure has that same count, which stay whole on the slab but are arranged anew, and its energy is taken against the layer alone, as its own search arranged it, which needn't be the lowest way. What is added can squeeze the spectators into the rest of a small cell, which can cost more than on a wide face at this coverage. Only a metal atom that is added, bare or in a complex, may bond to spectators, and not if one of its ligands is their like. Any other bond to one counts as another species, and so as another step. Whether such a layer would form, or last at a process's temperature, isn't tested here.", "the_layer_alone_in_rev-vdW-DF2": {"copies_by_their_bonds": {"C to 3 Ru": 4}}, "known_errors": ["Against 9 binding energies of H, O and small molecules on Ru, Rh and Ir, derived from measurements, the mean absolute error was 0.33 eV (29% of the mean size) in rev-vdW-DF2, 0.49 (43%) in r²SCAN+rVV10, 0.33 (29%) in optB88-vdW and 0.29 (25%) in RPBE. In rev-vdW-DF2, all of them were too strong. RPBE's error is mostly that of NH₃ and two alkanes, which it binds too weakly or not at all. In rev-vdW-DF2, 7 differences between them of over 0.2 eV (0.61 on average) were 25% off, and 100% had the right sign. So rev-vdW-DF2 missed our pass mark (0.2 eV and 25%, with differences under 50% off and 85% right in sign). Trends between faces are barely tested. No measured case had a halogen, a precursor or a large ligand, or was on Mo or a compound.", "That check is of clean faces. Among spectators only two values were checked, water's binding among O on Ru and CO's barrier to burning among O on Rh (with 0.44 of a layer, against the measured 0.5), and the mean absolute error was 0.18 eV (20% of the mean size) in rev-vdW-DF2, 0.33 (37%) in r²SCAN+rVV10, 0.18 (21%) in optB88-vdW and 0.27 (30%) in RPBE. These are too few for a pass.", "A lower arrangement may exist. A fragment that is no step's reactant has seldom had such a start.", "Of 161 random states and tops on covered faces, a search twice as long from another seed found one lower by over 0.1 eV for 29 (18%), by 1.12 eV at most, and only a higher one for 25. It found one for 1 of the 2 that had none.", "In 14 random cases with no spin in the narrower cells, VASP's r²SCAN+rVV10 gave the saddles' heights over their two ends within 0.008 eV of this program's on average (1.0% of their mean size), and 0.04 eV at worst."], "search": "The learned potential PET-MAD relaxed 56 starts, and then 32 changes to the lowest. Some were set aside, as it bonded to a spectator (3 starts). Another learned potential relaxed the lowest again. DFT relaxed 5 of the proposed structures.", "reaction": "2 HF(g) + CH4(g) → CF2* + 3 H2(g)", "its_energy_eV": {"covered": {"rev-vdW-DF2": 2.02, "r²SCAN+rVV10": 2.06, "optB88-vdW": 1.99, "RPBE": 2.85, "range": "0.86 eV, 39% of their mean size (0.07 eV without RPBE)", "signs": "agree"}, "clean": {"rev-vdW-DF2": 1.95, "r²SCAN+rVV10": 1.98, "optB88-vdW": 1.91, "RPBE": 2.74}}, "rise_from_the_clean_face_eV": {"rev-vdW-DF2": 0.07, "r²SCAN+rVV10": 0.08, "optB88-vdW": 0.08, "RPBE": 0.11, "range": "0.04 eV, of values near zero (0.01 eV without RPBE)", "signs": "agree"}, "in_rev-vdW-DF2": {"bonded": "C to 2 Ru", "bonded_on_the_clean_face": "C to 2 Ru", "bonds_to_the_slab_Å": {"C2–Ru(s)": [2.07, 2.07]}, "own_bonds_Å": {"F1–C2": 1.4, "C2–F3": 1.35}, "bader_charge_e": -0.41, "bader_charges_e": {"F1": -0.61, "C2": 0.83, "F3": -0.63}, "work_function_eV": {"the_layer_alone": 5.69, "with_it": 5.83}, "wavenumbers_cm-1": "52 153 164 259 273 495 571 859 1052", "to_the_nearest_spectators_Å": ["C2–C(l) 3.05", "C2–C(l) 3.05", "F1–C(l) 3.82"], "structure_Å": "F1 0.00 0.00 2.31; C2 1.08 -0.62 1.67; F3 1.85 -1.07 2.68; Ru(s) 0.66 -1.88 0.08; Ru(s) 1.95 0.37 0.08; C(l) 0.66 -3.58 1.05; C(l) 3.42 1.22 1.05; C(l) -0.69 3.53 1.02"}, "run_times": ["a search for a fragment's layers with the learned potential PET-MAD (84 atoms): 787 s on 16 vCPUs (AMD EPYC).", "anneals by molecular dynamics, and relaxations with a learned potential, and not DFT (68 atoms): 75 s on one shared H100.", "relaxations with a learned potential, and not DFT, 2 runs (68 to 71 atoms): 1 s each on one shared H100.", "rev-vdW-DF2 relaxation of a slab in our DFT code, 9 runs (68 to 71 atoms): 25 to 160 s each on 16 vCPUs (AMD EPYC, Intel Xeon).", "rev-vdW-DF2 single point on a slab in our DFT code, with a search for lower electronic states, 3 runs (68 to 71 atoms): 25 to 681 s each on 16 vCPUs (AMD EPYC, Intel Xeon).", "a search for a fragment's poses with the learned potential PET-MAD (67 atoms): 329 s on 16 vCPUs (AMD EPYC).", "a search for a fragment's poses among spectators with the learned potential PET-MAD (71 atoms): 178 s on 16 vCPUs (Intel Xeon).", "r²SCAN+rVV10 single point on a slab in our DFT code, with a search for lower electronic states, 2 runs (68 to 71 atoms): 124 to 135 s each on 16 vCPUs (AMD EPYC).", "optB88-vdW single point on a slab in our DFT code, with a search for lower electronic states, 2 runs (68 to 71 atoms): 33 to 68 s each on 16 vCPUs (AMD EPYC).", "RPBE single point on a slab in our DFT code, with a search for lower electronic states, 2 runs (68 to 71 atoms): 31 to 49 s each on 16 vCPUs (AMD EPYC).", "rev-vdW-DF2 force constants of an adsorbate by finite differences in our DFT code (71 atoms): 762 s on 16 vCPUs (Intel Xeon)."]}